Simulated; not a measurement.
{"film": "amorphous Ga–Zn oxide (Ga:Zn = 5:1)", "defect": "a proton", "series": "Protons in whole cells of amorphous In–Ga–Zn oxides, from film to film", "method": "Plane-wave PAW DFT in our DFT code, at the one k-point (¼, ¼, ¼) and at the film's own fixed lattice. r²SCAN found the structures, with the middle of a smooth cutoff at 330 eV in the searches and then at 540 eV. HSE06, DD-PBE0 and HISS are single points at those structures, at 510 eV. DD-PBE0 has 1/ε∞ = 0.309 of exact exchange, by the film's calculated ε∞, and HISS is a double range-separated hybrid. An even number of electrons was relaxed without spin, and then tested for a lower magnetic state in r²SCAN, but not in the hybrids. \"HSE06, relaxed\" has each structure converged again in HSE06. The search alone was at the k-point (½, ½, ½). A site is named by the metals about its O in the perfect film. The proton was relaxed from three starts on every O, and from more on the lower ones, with no anneal of the film. The hydride was relaxed in holes throughout the cell, and again about the lowest. A minimum or a hop wasn't kept if its atoms that move over 0.5 Å are 20 or more, and form a chain across the cell, and so join their own images. A glass can relax for good when it's disturbed. So at low or limiting minima the defect was undone and the film relaxed, and any gain of over 0.05 eV was added back there, and at each minimum that is nearer to that film than to the first. That test can miss a gain, so a low site may still owe some of its depth to one. It can also find a gain that a form hadn't taken, which puts that form too high. H⁻ was also searched at a few single sites of the same cell, at (¼, ¼, ¼) and with its hops. The lowest of those forms count too where, after tests for a chain and for a gain, they lie clearly under the others in r²SCAN or in a hybrid's single point. At −1, H was also searched throughout the cell as a hydroxyl beside two electrons that metals trap, mostly by drawing two metals together as the O between them made way. That search was at (¼, ¼, ¼), and passed over any form whose undoing left the glass itself lower. Each such form has its own correction for images. It had no hops, so how fast it arises is unknown. The table's energies are r²SCAN single points at 540 eV on the search's structures. An O's lowest minimum may also be one that the search for hops came upon, and the low sites were searched hardest. The cell's lowest were relaxed again at 540 eV. A linear fit of ours, of the hybrids' energies to interatomic distances, then picked any further minima of charge +1 that a hybrid might put under the lowest, and up to three of those were converged too. One was passed over if it lay in another relaxed film, or if its own or a neighbour's undoing showed a gain in r²SCAN, or by that fit one of over half its depth in a hybrid. No value is the fit's. A formation energy has the Fermi level at the same method's conduction edge, with the atoms at rest, counts O from ½O₂ and H from ½H₂, and has Kumagai and Oba's correction for a charge's images, as the mean over the cell's converged structures at that charge. The level is the Fermi level at which the lowest forms that were found at the two charges tie, wherever they lie in the cell. It's counted from that edge, so one in the gap is negative. Lengths, charges and harmonic wavenumbers are r²SCAN's. In, Ga and Zn count as bonded to O within 2.65, 2.35 and 2.5 Å, and to H within 2.45, 2.2 and 2.25. A bond to O is broken or made if it passes that by 0.15 Å on both sides.", "film's_making": "The film is modelled by 8 cubic, periodic and stoichiometric cells of 174 atoms, with no surface and no hydrogen of their own. A learned potential cooled each from a melt, at 10 K/ps from 1,900 to 700 K, at no pressure. r²SCAN relaxed the cells to zero pressure, though a cube keeps a shear stress of about 1 GPa, and aged them: it put a vacancy (neutral, and +2) or a proton at each O, or a hydride beside each metal atom, relaxed, undid that and relaxed again, and kept any form that was over 0.04 eV lower with no O–O or metal–metal bond. A wider search can still find lower ones. A sputtered or ALD film isn't made so, and its structure may differ.", "known_errors": "In six cells of different compositions, r²SCAN's search for the proton went on with more starts at every O and about 70% more hops, which lowered the lowest site in one, by 0.06 eV. An anneal by a learned potential, of 32 ps at up to 900 K, then led to a deeper site in two, by 0.12 and 0.18 eV (9 and 15% of the long-range barrier), or in all six, by up to 0.5, if changes that span the cell count. None of those cells was of lowered density. Some of a site's depth in a hybrid may be a gain of the film's that r²SCAN lacks. The remaining tests were of defects at single sites in such films. Forms in five compositions were relaxed again in cells eight times as large, in r²SCAN at the lower cutoff and with no new search. Some bare vacancies then gave their electrons to the band, and fell by 0.4 to 1.5 eV (30% of r²SCAN's gap or more), so the small cell can hold forms that a film wouldn't. They were all three neutral ones whose filled level lay within 0.3 eV of the conduction edge, three of 13 from there to 0.7, and seven of nine at +1 within 0.6, but none of 13 deeper forms. With electrons kept at the defect, 39 levels moved by 0.05 eV (root mean square; 4% of that gap), and 81 formation energies by 0.06, but 20 others, in which more than five atoms move over 0.5 Å, by 0.18 (15%). At the same structures, 16 r²SCAN levels differed in VASP by 0.04 eV, and 40 formation energies by 0.07 (root mean squares; 3 and 5% of the gap). From each method's conduction edge, 29 levels lay on average 0.57 eV higher in r²SCAN than in the RPA with G₀W₀'s edge, and 0.40 higher in HSE06 (19 and 14% of G₀W₀'s gap). DD-PBE0's and HISS's differed from the RPA's by 2 and 5% of it (root mean squares), though their gaps are 17% wider. Those tests were made before the hydroxyl was searched at −1. With about twice the starts its energy stayed within 0.05 eV at 17 of 24 sites, fell at six, by up to 0.3 eV (about 25% of r²SCAN's gap), and rose at one, by 0.4. A site then also starts from the whole cell's other minima, which lowered about one in eight, by a median of 0.3 eV and up to 1.2. Others may be missed by as much. In cells eight times as large, 20 forms with two electrons trapped beside one H were relaxed again too. Five of the nine whose filled level lay over r²SCAN's conduction edge or within 0.3 eV of it gave them to the band, but none of 11 deeper ones. With their electrons kept, their levels moved by 0.05 eV (root mean square; 3% of r²SCAN's gap). With the hydroxyl, 13 r²SCAN levels differed in VASP by 0.02 eV (2% of the gap), and 11 lay on average 0.57 eV over the RPA's, HSE06's 0.36 over, DD-PBE0's 0.04 under and HISS's 0.06 over (19, 12, 1 and 2% of G₀W₀'s gap). The correction for images puts its whole charge at the H, which by a model of two point charges lowers its level by about 0.02 eV.", "lab_check": "We found no measured thermodynamic level or formation energy of this defect in an amorphous film, so those and their trends with composition are unchecked. r²SCAN and HSE06 make H a shallow donor in crystalline ZnO, In₂O₃ and β-Ga₂O₃, as H or muonium is observed to be, while DD-PBE0 and HISS put its (+1/−1) level 0.3 eV under β-Ga₂O₃'s conduction edge. In dense amorphous InGaZnO₄ each method makes the lowest H⁺ stabler than the lowest H⁻ up to the conduction edge, in all eight cells, and in HSE06 no neutral atom was stable at any of 58 sites, as measured carriers and muons imply. A hydroxyl beside two trapped electrons, which was searched after that check, is stabler than the cell's lowest H⁺ at the edge in one of them in DD-PBE0 and HISS, and in none in r²SCAN or HSE06. With no bar set, H⁻'s filled level there (at the 50 or so sites where it stood out from the valence band) was on average 27% shallower in HSE06 than a measured state that grows with H but may be OH's, and 3 to 6% deeper in HISS and DD-PBE0. Five of hydrogen's harmonic wavenumbers in crystalline ZnO and In₂O₃ were 5.3% from measured ones in r²SCAN (root mean square, with the stretches' anharmonicity taken out), which just misses our bar of 5%. HSE06's gap of amorphous InGaZnO₄ is 21% under measured ones, and DD-PBE0's and HISS's are 8 to 9% over.", "cell": {"name": "cell 6", "atoms": "Ga60 Zn12 O102", "side_Å": 12.78, "film's_density_g/cm³": 5.2, "defects_per_cm³": "5e+20"}, "table_in_r²SCAN": {"columns": "the O and its metals; and at its lowest minimum, H's distances to that O and to the next in Å, the furthest move of an atom of the film in Å, and the energy. Energies are in eV, over the table's lowest.", "rows": ["72 Ga2Zn 0.977 1.85 0.8 1.09", "73 Ga2Zn 0.977 2.43 0.4 2.02", "75 Ga2Zn 0.975 2.21 0.4 1.15", "76 Ga3 0.972 2.00 0.2 1.52", "77 Ga3 1.015 1.48 1.2 1.14", "78 Ga2Zn 0.986 1.98 0.7 1.72", "79 Ga2Zn 1.019 1.64 0.7 1.46", "80 Ga3 0.999 1.72 0.7 1.31", "81 GaZn3 1.001 1.70 0.9 0.93", "82 Ga2Zn 1.040 1.49 1.0 1.16", "83 Ga3 1.049 1.48 0.5 1.79", "84 Ga2Zn 0.971 2.26 0.4 0.67", "85 Ga3 0.980 1.98 0.6 1.77", "86 Ga3 1.007 1.64 0.4 1.81", "87 Ga3 0.981 1.88 0.6 1.14", "88 Ga3 0.983 1.83 0.3 1.24", "89 Ga3Zn 1.019 1.59 0.6 1.86", "90 GaZn2 0.993 1.61 0.7 1.10", "91 Ga2Zn 1.001 1.60 0.8 1.21", "93 Ga3 0.992 1.78 0.4 1.19", "94 Ga2Zn 0.977 2.08 0.3 1.76", "95 Ga3 0.988 1.75 0.4 0.78", "97 Ga3 0.973 2.07 1.1 1.26", "98 Ga3 0.971 1.87 0.7 1.17", "99 Ga2Zn 0.969 2.50 0.3 0.79", "100 Ga3 0.979 2.26 0.3 1.60", "101 Ga3 0.999 1.64 0.7 1.19", "102 Ga3 0.980 2.75 0.4 2.37", "103 Ga3 0.974 2.21 1.0 1.36", "104 Ga3 0.977 2.50 0.2 2.18", "105 Ga2Zn 0.975 2.07 0.3 1.53", "106 Ga3 1.026 1.64 0.4 1.87", "108 Ga3 1.008 1.60 0.3 0.83", "109 Ga3 0.989 1.73 0.4 1.06", "110 Ga2Zn 0.998 1.62 1.0 0.00", "111 Ga3 0.972 2.36 0.5 1.45", "112 Ga2Zn 1.012 1.52 0.5 1.16", "113 Ga3 1.000 1.72 0.4 2.16", "114 Ga2Zn2 0.970 2.18 0.4 1.21", "115 Ga3 0.990 2.05 0.3 2.53", "116 Ga3Zn 1.027 1.54 0.5 1.32", "117 Ga3 0.970 2.30 1.3 1.58", "118 Ga3 0.976 2.17 0.2 1.37", "119 Ga2Zn 0.979 2.28 0.4 1.87", "120 Ga3 0.971 2.48 0.9 1.36", "121 Ga3 0.984 1.79 0.8 1.16", "122 Ga3 0.981 2.20 0.3 1.51", "123 Ga2Zn 0.979 2.22 0.3 1.20", "124 Ga3 1.013 1.69 0.4 1.72", "125 Ga3 0.971 2.27 0.6 1.53", "126 Ga3 0.966 2.21 1.3 1.23", "127 Ga3 1.019 1.64 0.6 1.50", "128 Ga3 1.010 1.73 0.4 1.54", "129 GaZn2 0.979 1.94 0.6 0.79", "130 Ga2Zn2 1.023 1.52 0.4 1.88", "131 Ga2Zn2 1.057 1.45 0.7 1.46", "133 Ga2Zn 0.978 2.12 0.9 1.50", "134 GaZn2 0.986 1.79 1.0 1.15", "135 Ga3 1.079 1.41 0.3 0.93", "136 Ga3 1.003 1.60 0.6 1.14", "137 Ga3 1.003 1.63 0.3 0.73", "138 Ga3Zn 0.993 1.74 0.8 1.37", "139 Ga3 0.973 2.40 0.7 1.96", "140 Ga2Zn 1.005 1.71 0.5 1.30", "141 Ga2Zn 1.001 1.67 1.4 1.67", "142 Ga3 1.000 1.69 1.0 1.80", "143 Ga3 0.987 1.93 0.4 1.28", "144 Ga3 1.019 1.67 0.3 2.09", "145 Ga3 0.997 1.78 0.4 1.34", "146 Ga3 0.979 2.40 0.3 1.92", "147 GaZn3 0.978 2.01 0.7 1.25", "148 Ga2Zn 1.008 1.60 0.7 1.12", "149 GaZn2 0.979 2.11 0.3 1.24", "150 Ga2Zn 1.002 1.80 0.3 1.57", "152 Ga3 0.977 2.00 0.2 1.42", "153 Ga3 0.990 1.71 0.5 1.27", "154 Ga2Zn 0.970 1.97 1.2 0.92", "155 Ga2Zn 0.980 1.90 0.6 0.98", "156 Ga3 0.979 2.04 1.2 1.23", "158 Ga3 0.979 2.55 0.2 1.82", "159 Ga2Zn 1.009 1.56 0.4 1.36", "160 Ga3 0.969 2.33 0.2 0.93", "161 Ga3 0.969 2.45 0.6 1.21", "162 Ga3 1.001 1.56 0.3 1.57", "163 Ga2 0.971 2.34 0.2 1.08", "164 Ga3 0.989 1.79 0.7 1.26", "165 Ga3 0.971 2.60 0.3 1.20", "166 Ga3 0.982 1.91 1.1 1.13", "167 Ga3 1.028 1.49 0.5 1.56", "168 GaZn2 1.007 1.56 0.3 0.54", "169 Ga2Zn 1.023 1.56 0.6 1.03", "170 Ga2Zn 1.041 1.60 0.9 1.05", "171 Ga3 0.980 2.33 0.2 1.96", "172 Ga3 1.011 1.73 0.4 1.75", "173 Ga2Zn 0.977 1.97 0.3 1.12"], "mean_eV": 1.37, "standard_deviation_eV": 0.41, "mean_by_metals_eV": {"GaZn2": "0.97 at 5 sites", "Ga2Zn": "1.25 at 26 sites", "Ga3": "1.47 at 55 sites", "Ga2Zn2": "1.51 at 3 sites", "Ga3Zn": "1.52 at 3 sites"}}, "O_on_which_no_minimum_was_kept": {"Ga3": 5, "Ga2Zn": 2}, "cell's_gap_eV": {"r²SCAN": 2.15, "HSE06": 3.37, "DD-PBE0": 4.68, "HISS": 4.33, "HSE06, relaxed": 3.42}, "lowest_at_charge_+1": [{"site": "O 110 (Ga2Zn)", "its_metals_in_the_perfect_film_(and_how_many_O_each_has)": "Ga at 1.82 Å (4 O), Ga at 1.95 Å (4 O), Zn at 1.99 Å (4 O)", "hydrogen_is": "a hydroxyl", "hydrogen": [{"nearest_O_Å": 0.998, "next_O_Å": 1.62, "between_those_O_Å": 2.59, "nearest_O's_metals": "Ga at 1.83 Å (4 O), Zn at 1.96 Å (4 O)", "Bader_charge_e": 0.65}], "H's_wavenumbers_cm⁻¹": [3024, 1148, 917], "film's_change": {"furthest_move": "Ga by 1.00 Å", "move_over_0.5_Å": "1 Ga", "bonds_broken": "2 Ga–O", "bonds_made": "1 Ga–O"}, "atoms_within_3.5_Å_xyz": "H 0.00 0.00 0.00; O 0.67 0.17 0.72; O -1.09 -0.74 -0.93; Ga 0.81 1.80 1.55; O -1.30 2.09 -0.63; Ga -2.09 -1.41 0.47; Zn 2.18 -1.08 0.83; Ga -0.35 -1.96 -2.05; O -1.38 -1.75 2.10; Zn -2.61 0.80 -1.46; O 1.45 -1.49 -2.36; O 0.54 1.16 -2.97; Ga -0.15 2.59 -2.01; O -3.40 -0.11 0.19; O -0.79 2.70 1.99; O 2.06 2.74 0.56", "formation_energy_eV": {"r²SCAN": -1.0, "HSE06": -0.82, "DD-PBE0": -0.35, "HISS": -0.63, "HSE06, relaxed": -0.8}}], "lowest_H⁻_at_charge_−1,_from_164_starts": [{"hydrogen_is": "H on metal", "hydrogen": [{"nearest_O_Å": 2.433, "its_metals": "Ga at 1.53 Å (3 O), Zn at 2.17 Å (5 O)", "Bader_charge_e": -0.37}], "H's_wavenumbers_cm⁻¹": [2047, 697, 583], "film's_change": {"furthest_move": "O by 1.91 Å", "move_over_0.5_Å": "2 O and 1 Ga", "bonds_broken": "2 Ga–O and 1 Zn–O", "bonds_made": "2 Ga–O"}, "atoms_within_3.5_Å_xyz": "H 0.00 0.00 0.00; Ga -1.46 0.29 0.35; Zn 1.13 1.00 -1.55; O 2.24 -0.53 -0.80; O -0.22 -0.77 -2.50; O 1.53 1.57 1.52; Ga 2.57 0.11 0.93; O -1.68 1.47 1.78; O -0.57 2.06 -1.94; O -2.66 -1.09 0.66; O -2.69 0.65 -1.10; Ga -0.01 -2.45 -1.70; O -0.96 -1.12 2.75; O 0.63 -3.10 -0.07; Ga -1.76 0.76 -2.74; O 2.48 2.21 -0.73", "formation_energy_eV": {"r²SCAN": 0.13, "HSE06": -0.08, "DD-PBE0": -0.65, "HISS": -0.54, "HSE06, relaxed": -0.11}, "notes": ["It came from the search at a single site, whose runs are in that one's record.", "The film doesn't go back once this form is undone, but in r²SCAN stays 0.99 eV over where it began, which could hide a gain of its own."]}, {"hydrogen_is": "H on metal", "hydrogen": [{"nearest_O_Å": 2.414, "its_metals": "Ga at 1.53 Å (4 O)", "Bader_charge_e": -0.36}], "H's_wavenumbers_cm⁻¹": [2059, 849, 516], "film's_change": {"furthest_move": "Ga by 1.33 Å", "move_over_0.5_Å": "3 Ga, 1 Zn and 6 O", "bonds_broken": "2 Ga–O and 1 Zn–O", "bonds_made": "4 Ga–O and 3 Zn–O"}, "atoms_within_3.5_Å_xyz": "H 0.00 0.00 0.00; Ga -1.41 -0.24 0.53; O 1.82 -1.53 -0.41; O 2.12 1.23 0.02; O -1.89 1.29 -0.95; O -0.97 -1.94 1.55; Ga 0.73 -2.02 -1.76; Ga 1.68 1.28 1.82; Zn 1.09 -2.14 1.43; O -0.65 -1.04 -2.54; O 1.39 -0.38 2.43; O -1.81 0.51 2.27; Ga -1.69 0.52 -2.60; Ga 3.14 -0.29 -0.42; O -3.09 -1.01 0.25; Ga 1.64 2.71 -1.01", "formation_energy_eV": {"r²SCAN": 0.26, "HSE06": 0.12, "DD-PBE0": -0.38, "HISS": -0.15, "HSE06, relaxed": 0.09}}, {"hydrogen_is": "H on metal", "hydrogen": [{"nearest_O_Å": 2.427, "its_metals": "Ga at 1.62 Å (4 O), Ga at 2.04 Å (4 O)", "Bader_charge_e": -0.46}], "H's_wavenumbers_cm⁻¹": [1722, 893, 691], "film's_change": {"furthest_move": "O by 0.46 Å", "bonds_broken": "1 Zn–O"}, "atoms_within_3.5_Å_xyz": "H 0.00 0.00 0.00; Ga -1.45 -0.73 -0.07; Ga 1.65 0.52 1.07; O 2.28 0.47 -0.69; O -1.74 0.44 -1.67; O -1.83 -0.19 1.74; O 0.48 1.81 1.81; O 1.60 -1.08 1.87; O -0.86 -2.55 0.20; Ga -1.36 1.62 1.82; Ga -1.66 2.24 -1.25; O 1.74 -2.33 -0.99; Ga 1.73 1.92 -1.73; O 0.11 2.77 -1.52; Ga 0.05 -2.88 -1.40; O -2.11 2.57 0.47; Zn 1.72 -2.80 0.99", "formation_energy_eV": {"r²SCAN": 0.51, "HSE06": 0.36, "DD-PBE0": -0.16, "HISS": 0.05, "HSE06, relaxed": 0.33}}], "level_(+1/−1)_with_H⁻_alone_at_−1,_from_the_conduction_edge_eV": {"r²SCAN": 0.57, "HSE06": 0.37, "DD-PBE0": -0.15, "HISS": 0.04, "HSE06, relaxed": 0.34}, "methods_agree_on_its_sign": false, "lowest_hydroxyls_beside_two_trapped_electrons_at_charge_−1,_from_345_starts": [{"hydrogen_is": "a hydroxyl", "hydrogen": [{"nearest_O_Å": 1.009, "next_O_Å": 1.55, "between_those_O_Å": 2.5, "nearest_O's_metals": "Ga at 2.03 Å (5 O), Zn at 2.09 Å (5 O), Ga at 2.10 Å (4 O)", "Bader_charge_e": 0.63}], "trapped_electrons": {"of_the_highest_filled_level": "Ga with 3 O has 20% (and gains 0.61 e), Ga with 4 O has 19% (and gains 0.57 e)", "closest_of_those_metals": "Ga–Ga at 2.40 Å, against 3.05 in the perfect film"}, "H's_wavenumbers_cm⁻¹": [2858, 1289, 924], "film's_change": {"furthest_move": "Zn by 1.27 Å", "move_over_0.5_Å": "1 Zn, 2 O and 3 Ga", "bonds_broken": "1 Ga–O and 2 Zn–O", "bonds_made": "2 Ga–O and 3 Zn–O"}, "atoms_within_3.5_Å_xyz": "H 0.00 0.00 0.00; O -0.10 -0.62 -0.79; O 0.35 0.38 1.46; Ga 1.83 -1.36 -0.45; O -2.23 0.77 0.24; Ga -1.45 0.19 1.89; Ga -2.07 -0.33 -1.21; Zn 0.52 0.10 -2.65; O 1.79 1.40 -1.74; O -1.50 -1.68 1.78; Ga 1.45 1.53 2.29; Zn 0.18 -2.55 1.94; O 1.84 -2.49 0.97; O 1.81 -1.49 -2.25; Ga 1.54 2.81 -0.54; O -1.45 0.97 -2.76; O 2.58 2.18 0.89", "formation_energy_eV": {"r²SCAN": 0.05, "HSE06": -0.15, "DD-PBE0": -0.61, "HISS": -0.31, "HSE06, relaxed": -0.17}, "notes": ["The film doesn't go back once this form is undone, but in r²SCAN stays 0.23 eV over where it began, which could hide a gain of its own."]}, {"hydrogen_is": "a hydroxyl", "hydrogen": [{"nearest_O_Å": 1.006, "next_O_Å": 1.6, "between_those_O_Å": 2.59, "nearest_O's_metals": "Ga at 1.95 Å (5 O), Ga at 1.98 Å (5 O)", "Bader_charge_e": 0.63}], "trapped_electrons": {"of_the_highest_filled_level": "Ga with 3 O has 20% (and gains 0.65 e), Ga with 3 O has 18% (and gains 0.58 e)", "closest_of_those_metals": "Ga–Ga at 2.41 Å, against 3.16 in the perfect film"}, "H's_wavenumbers_cm⁻¹": [2902, 1350, 968], "film's_change": {"furthest_move": "O by 3.22 Å", "move_over_0.5_Å": "3 O and 2 Ga", "bonds_broken": "4 Ga–O", "bonds_made": "4 Ga–O"}, "atoms_within_3.5_Å_xyz": "H 0.00 0.00 0.00; O 0.21 0.93 0.31; O -0.35 -1.39 -0.71; Ga 1.38 1.55 -1.17; O 2.08 -0.23 -1.24; Ga 0.03 1.03 2.25; O -2.40 0.67 -0.75; Ga 0.98 -1.68 -1.93; O 0.99 -0.55 2.60; O -1.77 0.34 2.29; Ga -2.85 -0.16 0.83; Ga -1.72 2.39 -0.67; Ga -1.26 -2.75 0.07; Ga 1.60 -2.05 1.66; O -0.15 2.78 -1.52; Ga -2.08 0.08 -2.49; O 0.13 -3.11 1.28", "formation_energy_eV": {"r²SCAN": 0.18, "HSE06": -0.14, "DD-PBE0": -0.72, "HISS": -0.61, "HSE06, relaxed": -0.17}, "notes": ["The film doesn't go back once this form is undone, but in r²SCAN stays 1.98 eV over where it began, which could hide a gain of its own."]}, {"hydrogen_is": "a hydroxyl", "hydrogen": [{"nearest_O_Å": 0.97, "next_O_Å": 2.2, "between_those_O_Å": 2.78, "nearest_O's_metals": "Ga at 1.95 Å (4 O), Ga at 1.97 Å (5 O)", "Bader_charge_e": 0.59}], "trapped_electrons": {"of_the_highest_filled_level": "Ga with 3 O has 17% (and gains 0.64 e), Ga with 3 O has 17% (and gains 0.62 e)", "closest_of_those_metals": "Ga–Ga at 2.42 Å, against 3.27 in the perfect film"}, "H's_wavenumbers_cm⁻¹": [3654, 1012, 592], "film's_change": {"furthest_move": "O by 3.21 Å", "move_over_0.5_Å": "9 O, 6 Ga and 2 Zn", "bonds_broken": "6 Ga–O and 2 Zn–O", "bonds_made": "5 Ga–O and 1 Zn–O"}, "atoms_within_3.5_Å_xyz": "H 0.00 0.00 0.00; O 0.86 0.44 -0.04; O -0.77 -0.88 -1.86; Ga 2.00 -0.89 -0.91; Ga 1.20 1.57 1.54; O -0.22 0.66 2.43; O -1.49 -1.81 0.98; Ga -2.31 -0.05 -1.36; Ga -1.08 -0.96 2.52; O 1.92 -2.20 0.34; Zn 0.08 -2.91 0.46; Zn 0.35 0.26 -3.17; O 1.76 1.56 -2.39; O 1.70 -1.26 -2.69; O 2.53 2.40 0.31", "formation_energy_eV": {"r²SCAN": 0.33, "HSE06": 0.13, "DD-PBE0": -0.4, "HISS": -0.21, "HSE06, relaxed": 0.11}, "notes": ["The film doesn't go back once this form is undone, but in r²SCAN stays 2.92 eV over where it began, which could hide a gain of its own."]}], "that_level_with_the_lower_of_H⁻_and_a_hydroxyl_beside_two_trapped_electrons_eV": {"r²SCAN": 0.53, "HSE06": 0.34, "DD-PBE0": -0.18, "HISS": 0.01, "HSE06, relaxed": 0.31}, "methods_agree_on_that_one's_sign": false, "notes": ["The defect was undone at 56 minima of charge +1, and the film gained under 0.05 eV at each."], "run_times": ["rough r²SCAN relaxations of a search, in our DFT code, 172 runs (174 to 175 atoms): 128 to 3,224 s each on 4 vCPUs (AMD EPYC, Intel Xeon).", "r²SCAN single points at the search's sites, with the search for lower states, in our DFT code, 4 runs (175 atoms): 79 to 108 s each on one H100.", "r²SCAN relaxation and single point, in our DFT code, 10 runs (174 to 175 atoms): 173 to 616 s each on 8 vCPUs (AMD EPYC, Intel Xeon).", "single points in HSE06, DD-PBE0, HISS, with the search for lower states, in our DFT code, 23 runs (174 to 175 atoms): 40 to 72 s each on one H100.", "HSE06 relaxation and single point, in our DFT code, 7 runs (174 to 175 atoms): 21 to 37 s each on one H100.", "single points in r²SCAN, HSE06, DD-PBE0, HISS, with the search for lower states, in our DFT code (174 atoms): 133 s on one H100.", "single points in HSE06, with the search for lower states, in our DFT code (174 atoms): 40 s on one H100.", "the whole cell's rough r²SCAN force constants, by finite differences, in our DFT code, 17 runs (175 atoms): 126 to 176 s each on one H100.", "r²SCAN saddle search and single point, in our DFT code, 16 runs (175 atoms): 197 to 784 s each on 8 vCPUs (AMD EPYC, Intel Xeon).", "HSE06 saddle search and single point, in our DFT code, 16 runs (175 atoms): 24 to 49 s each on one H100.", "the molecule H₂ in each method, in our DFT code (2 atoms): 41 s on one H200.", "r²SCAN force constants by finite differences, in our DFT code, 6 runs (175 atoms): 342 to 1,176 s each on 8 vCPUs (AMD EPYC, Intel Xeon)."]}